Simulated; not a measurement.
{"formula": "Sn3SeS2", "space_group": "P-3m1", "property": "relaxed structure and formation energy", "method": {"name": "r²SCAN+rVV10", "program": "our DFT code", "known_error": "On compounds with a large volume per atom in our tests, it missed measured formation enthalpies by 0.06 eV per atom and volumes by 1.7% on average. Its competing phases and elements may have used any of our builds. Put on one zero, their energies agreed within 0.13 meV per atom in nine of ten, but about one magnetic run in fifty ended in another state."}, "notes": ["A learned potential took the relaxation's first steps, and DFT finished it. No distortion of lower symmetry was looked for, except any that an order of spins or orbitals brings, so the crystal may be unstable against one.", "The values with spin–orbit coupling rest on a further run, with no atom moved. All the others leave it out. In our tests on six compounds, our DFT code and VASP differed by 0.01 eV per atom on average in the coupling's effect on the formation energy.", "The hull is built from a list of measured and predicted phases of these elements, in the same method. Most of those were relaxed by a learned potential and then loosely by DFT, which in a few left the potential's cell as it was.", "A label such as Sn1 counts that element's sites, in the structure's order.", "The formation energy is relative to grey Sn, trigonal Se and orthorhombic S₈.", "Our list of phases has no other structure of this formula, so none was compared.", "Its two gaps alone don't show whether spin–orbit coupling has inverted the bands."], "caution": "Some of these results are doubtful; see the notes after them.", "values": {"formation_energy_eV_per_atom": -0.43, "energy_above_hull_meV_per_atom": 77, "cohesive_energy_eV_per_atom": 3.64, "band_gap_eV": 0.0, "states_at_fermi_level_per_eV_per_atom": 0.015, "unenhanced_sommerfeld_coefficient_mJ_per_K2_per_mol_of_atoms": 0.03, "density_g_per_cm3": 5.53, "volume_Å3_per_atom": 25.0, "magnetic_order": "none", "formation_energy_with_spin_orbit_eV_per_atom": -0.419, "band_gap_with_spin_orbit_eV": 0.16, "dimensions_of_bonding": 3, "is_polar": false, "nearest_neighbours_Å": {"Sn–S": 2.9, "Sn–Se": 2.98}, "neighbours": {"Sn1": "6 S at 2.90 Å [SnS₆ octahedron]", "Sn2": "3 S at 2.90 Å and 3 Se at 2.98 Å [SnS₃Se₃ octahedron]", "Se": "6 Sn at 2.98 Å", "S": "6 Sn at 2.90 Å"}, "lowest_mixture_of_other_formulas": [{"formula": "SnS", "space_group": "Pnma", "share_of_atoms": 0.667, "formation_energy_eV_per_atom": -0.522, "structure_is_from": "the Materials Project"}, {"formula": "SnSe", "space_group": "Pnma", "share_of_atoms": 0.333, "formation_energy_eV_per_atom": -0.478, "structure_is_from": "the Materials Project"}], "energy_above_that_mixture_meV_per_atom": 77}, "structure": {"cell": {"a": 4.134, "c": 10.132}, "sites": [["Sn", "1a", 0, 0, 0], ["Sn", "2d", "1/3", "2/3", 0.3244], ["Se", "1b", 0, 0, 0.5], ["S", "2d", "1/3", "2/3", 0.8379]], "relaxed_in": "r²SCAN+rVV10", "before_relaxation": {"source": "a calculated one from the Open Quantum Materials Database", "space_group": "P-3m1", "cell": {"a": 4.185, "c": 10.23}, "sites": [["Sn", "1a", 0, 0, 0], ["Sn", "2d", "1/3", "2/3", 0.3235], ["Se", "1b", 0, 0, 0.5], ["S", "2d", "1/3", "2/3", 0.8389]]}}, "notes_on_the_results": {"notes": ["The states at the Fermi level are averaged over about 0.1 eV. The mesh of k-points doesn't resolve so few, so they and the Sommerfeld coefficient are only rough.", "Through its 6 S, Sn1 shares edges with 12 Sn, and corners with 6 Sn (Sn–S–Sn 180°). Through its 3 Se and 3 S, Sn2 shares edges with 12 Sn, and corners with 6 Sn (Sn–S/Se–Sn 180°).", "The relaxed crystal is itself among the listed phases, one from OQMD.", "No moments survive from a start with parallel spins.", "Any gap is under 0.05 eV, as the valence and conduction bands touch or nearly do. They are at most 0.01 eV apart.", "Its bands, in r²SCAN+rVV10, touch or overlap only slightly, and that functional can close a real gap."]}, "run_times": {"relaxation_and_ground_state": ["The learned potential PET-MAD, first guess at the structure, which DFT may not use (6 atoms): 16 s on 4 vCPUs (Intel Xeon).", "Our DFT code, r²SCAN+rVV10 single point (6 atoms, 72 k-points, spin-polarised): 11 s on 4 vCPUs (AMD EPYC).", "Our DFT code, r²SCAN+rVV10 relaxation, 2 runs (6 atoms): 12 s (243 k-points, 4 steps) and 14 s (144 k-points, 6 steps) on 4 vCPUs (AMD EPYC).", "Our DFT code, r²SCAN+rVV10 single point with band energies, 5 runs (6 atoms, 144 k-points): from 7 s (bands at 63 k-points) to 12 s (bands at 113 k-points) on 4 vCPUs (AMD EPYC), summing to 49 s.", "Our DFT code, r²SCAN+rVV10 single point with band energies (6 atoms, 144 k-points, bands at 555 k-points): 12 s on 16 vCPUs (AMD EPYC).", "Our DFT code, r²SCAN+rVV10 single point with density of states (6 atoms, 144 k-points, 1,152-point k-mesh for the density of states): 13 s on 4 vCPUs (AMD EPYC).", "Our DFT code, r²SCAN+rVV10+SOC single point with density of states (6 atoms, 144 k-points, 1,152-point k-mesh for the density of states): 12 s on 16 vCPUs (AMD EPYC).", "Our DFT code, r²SCAN+rVV10+SOC single point with band energies, 2 runs (6 atoms, 144 k-points): 6 s (bands at 9 k-points) and 35 s (with a search for the band edges over many further k-points) on 16 vCPUs (AMD EPYC).", "Together these used 25 vCPU-minutes."]}}